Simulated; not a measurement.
{"material": "GaN with Gd on 25% of the cation sites, stress-free", "wanted": "its permittivity, stiffness and piezoelectric constants", "series": ["GaN with 12 X on cation sites, in a cell of 48 formula units, stress-free: the element X changes", "GaN with n Gd on cation sites, in a cell of 48 formula units, stress-free: the number n changes"], "method": "Plane-wave PAW DFT in our DFT code, at 0 K, in a neutral periodic cell of 48 formula units, Ga36Gd12N48, with a smooth cutoff centred at 570 eV (510 in HSE06). Structures were searched with the learned potential PET-MAD, and relaxed on the forces of r²SCAN+rVV10. The cations are in one fixed quasi-random arrangement. The cell's a and c are relaxed, and it keeps its hexagonal shape. The 4f shell of Gd is held in the core. Values in r²SCAN, PBEsol, LDA and HSE06 are each relaxed again in that functional, on its own lattice. Gaps are between the last filled and the first empty level on four k-points that include Γ, after a search for lower electronic states. Optical permittivities and Born charges are by perturbation theory, on k-points that our DFT code refines. The ions' harmonic response, the stiffness and the Berry phases are by finite differences on a shifted 2×2×2 k-mesh, and in HSE06 on those four points.", "definitions": "Permittivities are relative and at fixed strain, stiffnesses are at fixed field, and piezoelectric constants are the proper ones. All are those of one domain, with no part from moving walls, hopping defects or a change of phase. Axis 3 is c, from a cation to the anion that it bonds along c, and the tensors are averaged about it. d33f = e33/C33 and e31f = e31 − e33·C13/C33 are a clamped film's, kt² = e33²/(e33² + ε₀·ε33·C33), and the sound speed is the longitudinal one at open circuit. The effective polar frequency is that at which one vibration with all the Born charges' strength would give the ions' part of the permittivity. The shifts are means along axis 3, for a field or a strain along it, and linearity is tested only there. Coordinations are Hoppe's effective ones.", "known_errors": ["Mean errors of r²SCAN+rVV10 against measurements at room temperature, with marks that were set beforehand: undoped wurtzites' stiffness, 5% on 15 values (mark 10%); undoped wurtzites' piezoelectric constants, 17% on 6 values (mark 20%); undoped wurtzites' static permittivity, 8% on 5 values (mark 15%); d33 in wurtzite alloys other than AlScN, 57% on 4 values (mark 30%), which misses; their gain in d33, 37% on 6 changes with doping (mark 50%); wurtzites' optical permittivity, 12% on 11 values (mark 10%) and 37% on 5 changes with doping (mark 50%), which misses.", "For GaN alone, the sizes were off by these amounts: static permittivity +0 to +1% (2 values); stiffness −2 to +5% (5 values); optical permittivity +1% (1 value).", "Most alloys' measured values are films' or resonators', and laboratories differ by up to about half, so that error may not all be the method's. Strained films, GaN's piezoelectric constants and hosts other than AlN, GaN and ZnO weren't checked against measurements.", "Against denser k-meshes, in three alloys, the semilocal permittivities, stiffnesses and e33 moved by 0.2% at most, and the shears' e by under 2%.", "In 8 polar cells VASP, along our DFT code's patterns of shifts, differed on average by 12.6% in the ions' part of ε33, 1.2% in e33 and 0.3% in C33.", "In 12 nitride alloys, the standard deviation between two or three quasi-random arrangements was 0 to 8% in e33, 1 to 12% in d33f and 0 to 5% in ε33."], "phases": {"wurtzite": {"static_permittivity_33": {"r²SCAN+rVV10": 13.76, "r²SCAN": 13.87, "PBEsol": 14.53, "LDA": 14.09, "HSE06": 13.43}, "static_permittivity_11": {"r²SCAN+rVV10": 11.45, "r²SCAN": 11.51, "PBEsol": 12.01, "LDA": 11.68, "HSE06": 11.0}, "optical_permittivity_33": {"r²SCAN+rVV10": 6.14, "r²SCAN": 6.11, "PBEsol": 6.72, "LDA": 6.57, "HSE06": 5.7}, "optical_permittivity_11": {"r²SCAN+rVV10": 6.09, "r²SCAN": 6.07, "PBEsol": 6.64, "LDA": 6.52, "HSE06": 5.65}, "e33_C_per_m2": {"r²SCAN+rVV10": 1.43, "r²SCAN": 1.36, "PBEsol": 1.45, "LDA": 1.53, "HSE06": 1.4}, "e31_C_per_m2": {"r²SCAN+rVV10": -0.62, "r²SCAN": -0.58, "PBEsol": -0.6, "LDA": -0.65, "HSE06": -0.59}, "e15_C_per_m2": {"r²SCAN+rVV10": -0.36, "r²SCAN": -0.33, "PBEsol": -0.33, "LDA": -0.36, "HSE06": -0.33}, "d33_pm_per_V": {"r²SCAN+rVV10": 9.7, "r²SCAN": 9.1, "PBEsol": 10.5, "LDA": 10.6, "HSE06": 9.2}, "d31_pm_per_V": {"r²SCAN+rVV10": -4.5, "r²SCAN": -4.2, "PBEsol": -4.8, "LDA": -5.0, "HSE06": -4.2}, "d15_pm_per_V": {"r²SCAN+rVV10": -5.5, "r²SCAN": -4.9, "PBEsol": -5.3, "LDA": -5.5, "HSE06": -4.7}, "d33f_pm_per_V": {"r²SCAN+rVV10": 5.58, "r²SCAN": 5.35, "PBEsol": 6.06, "LDA": 6.01, "HSE06": 5.5}, "e31f_C_per_m2": {"r²SCAN+rVV10": -1.26, "r²SCAN": -1.18, "PBEsol": -1.27, "LDA": -1.36, "HSE06": -1.2}, "thickness_coupling_kt2_percent": {"r²SCAN+rVV10": 6.1, "r²SCAN": 5.6, "PBEsol": 6.4, "LDA": 6.9, "HSE06": 6.1}, "C33_GPa": {"r²SCAN+rVV10": 256, "r²SCAN": 253, "PBEsol": 239, "LDA": 255, "HSE06": 254}, "C11_GPa": {"r²SCAN+rVV10": 253, "r²SCAN": 251, "PBEsol": 242, "LDA": 256, "HSE06": 257}, "C12_GPa": {"r²SCAN+rVV10": 127, "r²SCAN": 123, "PBEsol": 121, "LDA": 130, "HSE06": 123}, "C13_GPa": {"r²SCAN+rVV10": 114, "r²SCAN": 111, "PBEsol": 110, "LDA": 119, "HSE06": 111}, "C44_GPa": {"r²SCAN+rVV10": 66, "r²SCAN": 67, "PBEsol": 63, "LDA": 65, "HSE06": 70}, "sound_speed_along_c_km_per_s": {"r²SCAN+rVV10": 6.32, "r²SCAN": 6.3, "PBEsol": 6.13, "LDA": 6.25, "HSE06": 6.33}, "gap_eV": {"r²SCAN+rVV10": 2.11, "r²SCAN": 2.12, "PBEsol": 1.69, "LDA": 1.86, "HSE06": 2.9}, "lattice_constants_A": {"r²SCAN+rVV10": [3.347, 5.305], "r²SCAN": [3.355, 5.32], "PBEsol": [3.349, 5.304], "LDA": [3.318, 5.256], "HSE06": [3.358, 5.313]}, "what_explains_them_in_r²SCAN+rVV10": {"c_over_a": 1.585, "mean_u": 0.3847, "least_and_most_buckling_of_a_column_A": [0.26, 0.75], "volume_per_cation_site_A3": 25.74, "density_g_per_cm3": 6.814, "by_element": {"Ga": {"coordination": 4.0, "bond_A": 1.967, "bader_charge_e": 1.62, "born_charge_11_33_e": [2.71, 2.78], "shift_against_N_pm_per_MV_per_cm": 0.29, "shift_against_N_pm_per_percent_of_strain": 0.73}, "Gd": {"coordination": 4.0, "bond_A": 2.257, "bader_charge_e": 1.89, "born_charge_11_33_e": [3.2, 3.5], "shift_against_N_pm_per_MV_per_cm": 0.55, "shift_against_N_pm_per_percent_of_strain": 2.56}, "N": {"coordination": 3.6, "bond_A": 1.999, "bader_charge_e": -1.69, "born_charge_11_33_e": [-2.84, -2.96]}}, "largest_shear_stress_that_the_held_shape_leaves_GPa": 1.2, "effective_polar_frequency_11_33_per_cm": [490, 428], "ions'_part_of_the_permittivity_33": {"linear": 7.63, "between fields of ±1 MV/cm": 7.63}, "with_the_ions_clamped": {"e33_C_per_m2": -0.87, "C33_GPa": 361}, "ions'_part_of_e33_C_per_m2": {"linear": 2.3, "between strains of ±0.5%": 2.3}}}}, "changes": {"from": "GaN, stress-free", "the wurtzite phase's static permittivity along c": {"r²SCAN+rVV10": 3.22, "r²SCAN": 3.24, "PBEsol": 3.34, "LDA": 3.39, "HSE06": 3.15, "methods_agree_on_the_sign": "yes"}, "the wurtzite phase's e33, in C/m²": {"r²SCAN+rVV10": 0.64, "r²SCAN": 0.63, "PBEsol": 0.7, "LDA": 0.72, "HSE06": 0.63, "methods_agree_on_the_sign": "yes"}, "the wurtzite phase's d33 with its plane clamped, in pm/V": {"r²SCAN+rVV10": 3.62, "r²SCAN": 3.53, "PBEsol": 4.1, "LDA": 4.03, "HSE06": 3.58, "methods_agree_on_the_sign": "yes"}, "the wurtzite phase's thickness coupling kt², in %": {"r²SCAN+rVV10": 4.5, "r²SCAN": 4.2, "PBEsol": 4.9, "LDA": 5.2, "HSE06": 4.5, "methods_agree_on_the_sign": "yes"}, "the wurtzite phase's C33, in GPa": {"r²SCAN+rVV10": -148, "r²SCAN": -146, "PBEsol": -143, "LDA": -154, "HSE06": -147, "methods_agree_on_the_sign": "yes"}}, "r²SCAN+rVV10_structure_of_the_wurtzite_phase": {"cell_A": [[10.042, 0.0, 0.0], [0.0, 11.595, 0.0], [0.0, 0.0, 10.61]], "fractional_positions": {"Ga": "0.0006 0.0075 0.9965; 0.1596 0.2528 0.0027; 0.9968 0.1621 0.2498; 0.1607 0.4113 0.2433; 0.9896 0.0025 0.5024; 0.1433 0.2558 0.4992; 0.9902 0.1709 0.7502; 0.1530 0.4160 0.7528; 0.9985 0.4978 0.9942; 0.0044 0.6739 0.2557; 0.1516 0.9233 0.2630; 0.9897 0.4975 0.5048; 0.1501 0.7548 0.5066; 0.9848 0.6624 0.7426; 0.1541 0.9199 0.7452; 0.3264 0.1779 0.2690; 0.5073 0.4059 0.2636; 0.5133 0.2466 0.4976; 0.3313 0.4955 0.0091; 0.5016 0.7473 0.9940; 0.5128 0.9249 0.2616; 0.5154 0.7498 0.5078; 0.5091 0.9101 0.7430; 0.8369 0.2465 0.9956; 0.6734 0.1582 0.2640; 0.6795 0.9950 0.5045; 0.8332 0.2493 0.5069; 0.6784 0.1612 0.7433; 0.8403 0.4172 0.7534; 0.6655 0.5037 0.9970; 0.8362 0.7453 0.9938; 0.8428 0.9203 0.2540; 0.6815 0.5026 0.5091; 0.8341 0.7505 0.5031; 0.6819 0.6723 0.7522; 0.8448 0.9140 0.7453", "Gd": "0.1367 0.7533 0.9946; 0.3330 0.9973 0.0169; 0.5095 0.2602 0.0151; 0.3344 0.9942 0.4796; 0.3207 0.1623 0.7373; 0.5102 0.4157 0.7355; 0.3337 0.6735 0.2410; 0.3208 0.4915 0.4805; 0.3305 0.6734 0.7442; 0.6802 0.9899 0.9930; 0.8447 0.4114 0.2442; 0.6724 0.6747 0.2413", "N": "0.0006 0.0047 0.1864; 0.1582 0.2473 0.1910; 0.9912 0.1630 0.4370; 0.1268 0.4072 0.4239; 0.9965 0.0093 0.6868; 0.1340 0.2617 0.6823; 0.9990 0.1699 0.9379; 0.1630 0.4163 0.9421; 0.0252 0.5196 0.1761; 0.1523 0.7689 0.2043; 0.9943 0.6619 0.4422; 0.1353 0.9109 0.4433; 0.9976 0.5007 0.6899; 0.1351 0.7589 0.6935; 0.9691 0.6461 0.9222; 0.1532 0.9347 0.9266; 0.3308 0.0070 0.2395; 0.5038 0.2400 0.2278; 0.3247 0.1958 0.4553; 0.5271 0.4113 0.4516; 0.3326 0.9713 0.6940; 0.5194 0.2297 0.6798; 0.3221 0.1796 0.9494; 0.4980 0.4392 0.9430; 0.3366 0.4730 0.2034; 0.5018 0.7815 0.1739; 0.3315 0.6900 0.4654; 0.5317 0.9049 0.4415; 0.3102 0.4885 0.6881; 0.5282 0.7514 0.6883; 0.3349 0.6604 0.9708; 0.4994 0.8985 0.9225; 0.6741 0.0004 0.2073; 0.8312 0.2270 0.1817; 0.6758 0.1595 0.4479; 0.8316 0.4127 0.4561; 0.6777 0.9954 0.6934; 0.8326 0.2532 0.6913; 0.6839 0.1716 0.9247; 0.8324 0.4127 0.9466; 0.6509 0.4888 0.1807; 0.8588 0.7636 0.1786; 0.6736 0.6626 0.4523; 0.8368 0.9129 0.4404; 0.6963 0.5147 0.6932; 0.8356 0.7550 0.6863; 0.6694 0.6685 0.9454; 0.8645 0.9011 0.9283"}}, "run_times": ["one phase's search with PET-MAD, and its r²SCAN+rVV10 relaxations in our DFT code (96 atoms): 196 s on 4 vCPUs (AMD EPYC).", "one phase's search with PET-MAD, and its r²SCAN+rVV10 relaxations in our DFT code (96 atoms): 134 s on 8 vCPUs (AMD EPYC).", "r²SCAN+rVV10 relaxations and responses to fields and strains, for 1 phase, in our DFT code (96 atoms): 142 s on one H200.", "the phases relaxed again in r²SCAN, in our DFT code, with steps from PET-MAD (96 atoms): 77 s on 4 vCPUs (AMD EPYC).", "r²SCAN relaxations and responses to fields and strains, for 1 phase, in our DFT code (96 atoms): 92 s on one H200.", "the phases relaxed again in PBEsol, in our DFT code, with steps from PET-MAD (96 atoms): 61 s on 4 vCPUs (AMD EPYC).", "PBEsol relaxations and responses to fields and strains, for 1 phase, in our DFT code (96 atoms): 87 s on one H200.", "the phases relaxed again in LDA, in our DFT code, with steps from PET-MAD (96 atoms): 65 s on 4 vCPUs (AMD EPYC).", "LDA relaxations and responses to fields and strains, for 1 phase, in our DFT code (96 atoms): 69 s on one H200.", "HSE06 relaxations and responses to fields and strains, for 1 phase, in our DFT code (96 atoms): 267 s on one H200."]}